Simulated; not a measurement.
{"formula": "V6O13", "space_group": "C2/m", "property": "relaxed structure and ground state", "method": {"name": "PBEsol", "program": "dft", "in_general": "The crystal is relaxed with density functional theory in a plane-wave PAW code, using PBEsol, a GGA functional, with spin. DFT starts from a learned potential's guess (PET-MAD or PET-OMat) where that lies near the starting structure, and from the starting structure too where the guess goes far. A few collinear magnetic orders are tried wherever a moment survives, and the relaxation keeps the starting symmetry unless such an order lowers it. All this is at 0 K, for perfectly ordered crystals, without zero-point energy, spin–orbit coupling, a Hubbard U or long-range dispersion forces.", "caveats": ["The ground state's runs didn't search the filling of the open d or f shell, so a state of lower energy, perhaps with a gap, may have been missed."]}, "structure": {"cell": {"a": 11.782, "b": 3.659, "c": 10.04, "beta": 100.75}, "sites": [["V", "4i", 0.0893, 0, 0.6359], ["V", "4i", 0.1474, 0, -0.0032], ["V", "4i", 0.2107, 0, 0.3627], ["O", "2a", 0, 0, 0], ["O", "4i", 0.0643, 0, 0.4072], ["O", "4i", 0.1146, 0, 0.8044], ["O", "4i", 0.1774, 0, 0.1969], ["O", "4i", 0.2545, 0, 0.5949], ["O", "4i", 0.3212, 0, 0.9993], ["O", "4i", 0.3804, 0, 0.387]], "relaxed_in": "PBEsol", "starting_structure": "a measured one from the Crystallography Open Database", "before_relaxation": {"space_group": "C2/m", "cell": {"a": 11.922, "b": 3.68, "c": 10.138, "beta": 100.87}, "sites": [["V", "4i", 0.0874, 0, 0.6369], ["V", "4i", 0.1482, 0, 0.0004], ["V", "4i", 0.2132, 0, 0.3651], ["O", "2a", 0, 0, 0], ["O", "4i", 0.0626, 0, 0.4086], ["O", "4i", 0.114, 0, 0.8031], ["O", "4i", 0.1782, 0, 0.2006], ["O", "4i", 0.251, 0, 0.5923], ["O", "4i", 0.3212, 0, 0.9948], ["O", "4i", 0.3819, 0, 0.3878]]}}, "values": {"volume_Å3_per_atom": 11.19, "density_g_per_cm3": 4.01, "formation_energy_eV_per_atom": -2.417, "band_gap_eV": 0.0, "magnetic_order": "antiferromagnetic", "net_spin_moment_μB_per_formula_unit": 0.0, "largest_atomic_spin_moment_μB": 0.59}, "measured": ["Measured at an unlisted temperature: a = 11.922 Å, b = 3.680 Å, c = 10.138 Å and β = 100.87° (Dernier, Materials Research Bulletin 9, 955, 1974; COD 1542187). The relaxed volume is 2.6% smaller. In the measured cell, the relaxed fractional coordinates put every atom within 0.05 Å of its measured place."], "notes_on_the_results": {"notes": ["Relaxed V₆O₁₃: space group C2/m, 19 atoms in the primitive cell, 11.19 Å³ per atom, 4.01 g/cm³", "Neighbours: V1 has 6 O at 1.66 to 2.26 Å [VO₆ octahedron, uneven bonds, angles 75 to 103°]. V2 has 6 O at 1.74 to 2.04 Å [VO₆ octahedron, uneven bonds, angles 79 to 101°]. V3 has 6 O (1 at 1.64, 4 at 1.86 to 1.97 and 1 at 2.29 Å) [VO₆ octahedron, uneven bonds, angles 77 to 103°]. O1 has 2 V at 1.74 Å (180° apart). O2 has 3 V (1 at 1.78, 1 at 1.86 and 1 at 2.26 Å, the nearest two 153° apart). O3 and O4 have 2 V (1 at 1.64 to 1.66 and 1 at 1.90 to 1.97 Å) (177 to 179° apart). O5 has 4 V (2 at 1.91, 1 at 2.06 and 1 at 2.29 Å). O6 and O7 have 3 V at 1.87 to 2.04 Å. The shortest V–V distance is 2.98 Å.", "Formation energy: −2.417 eV per atom, from bcc V (space group Im-3m) and O₂ molecules.", "Magnetism: undecided, since the lowest states are too close to rank with confidence. One has a net moment of 3.8 μB per formula unit, and the results here are for another, which is antiferromagnetic, with no net moment. Spins are opposed in all of the V1–V3 pairs at 2.98 Å and in all of the V2–V2 pairs at 3.02 Å. The spins form alternating (010) layers, 1.8 Å apart. The pairs that O bridges at over 140° are V–O–V at 3.49 to 3.66 Å (148 to 180°), all parallel. The moments within atomic spheres, whose radii are about 0.4 of each atom's shortest bond and so grow with it, are V1 ±0.31, V2 ±0.59, V3 ±0.39, O1 ±0.09, O2 ±0.04, O3 ±0.05, O4 ±0.05, O6 ±0.04 μB.", "This is the lowest state found from 43 collinear starts. On the structure relaxed from parallel spins, rougher runs with fewer k-points give the states these energies in meV per V, by the share of pairs that are opposed: this order (all of V1–V3 at 2.99 Å, none of V1–V1 at 3.12 Å, none of V1–V2 at 3.56 Å and none of V2–V3 at 3.62 Å), −1.2; all of V1–V3 at 2.99 Å, all of V1–V1 at 3.12 Å, none of V1–V2 at 3.56 Å and none of V2–V3 at 3.62 Å, −0.4; parallel, 0. With each relaxed and with the full k-points, this state lies 1.2 meV per V below parallel spins. The list leaves out further states, from +0.7 up.", "Band gap (PBEsol): none, so it is a metal. The density of states at the Fermi level, averaged over about 0.1 eV, is 0.36 per eV per atom."]}, "run_times": {"this_calculation": ["PBEsol single point, 7 runs (19 atoms): from 9 s (108 k-points, light settings) to 47 s (108 k-points, spin-polarised, light settings) on 4 vCPUs (AMD EPYC), summing to 2.5 min.", "PBEsol single point, 33 runs (spin-polarised): from 5 s (19 atoms, 120 k-points, light settings) to 46 s (38 atoms, 216 k-points) on 16 vCPUs, summing to 8.6 min.", "PBEsol relaxation, 5 runs: from 20 s (38 atoms, 100 k-points, spin-polarised, 6 steps) to 47 s (19 atoms, 200 k-points, spin-polarised, 6 steps) on 16 vCPUs, summing to 2.7 min.", "PBEsol single point, 10 runs (19 atoms, 108 k-points, spin-polarised, light settings): 30 s to 5.3 min each on 4 vCPUs (AMD EPYC), summing to 14 min.", "PBEsol single point, 4 runs (spin-polarised, light settings): from 16 s (38 atoms, 60 k-points) to 72 s (19 atoms, 108 k-points) on 16 vCPUs (AMD EPYC), summing to 2.8 min.", "PBEsol single point with band energies (38 atoms, 216 k-points, bands at 161 k-points, spin-polarised): 65 s on 16 vCPUs (AMD EPYC).", "Together these used 5.2 vCPU-hours."]}}